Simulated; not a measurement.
{"formula": "Si3N4", "space_group": "Fd-3m", "property": "relaxed structure and ground state", "method": {"name": "optB86b-vdW", "program": "VASP 6.6.1", "in_general": "The crystal is relaxed with density functional theory in VASP, a plane-wave PAW code, using optB86b-vdW, a nonlocal van der Waals functional, with spin. DFT starts from a learned potential's guess (PET-MAD or PET-OMat) where that lies near the starting structure, and from the starting structure too where the guess goes far. A few collinear magnetic orders are tried wherever a moment survives, and the relaxation keeps the starting symmetry unless such an order lowers it. All this is at 0 K, for perfectly ordered crystals, without zero-point energy, spin–orbit coupling or a Hubbard U. VASP gives the energies, forces and stresses, and our own optimiser moves the atoms and the cell, with the stress corrected for the finite cutoff."}, "values": {"volume_Å3_per_atom": 8.39, "density_g_per_cm3": 3.97, "formation_energy_eV_per_atom": -1.117, "band_gap_eV": 3.38, "least_direct_gap_eV": 3.42, "magnetic_order": "none"}, "structure": {"origin_choice": 2, "cell": {"a": 7.775}, "sites": [["Si", "8a", 0.125, 0.125, 0.125], ["Si", "16d", 0.5, 0.5, 0.5], ["N", "32e", 0.2574, 0.2574, 0.2574]], "relaxed_in": "optB86b-vdW", "starting_structure": "a calculated one from the Open Quantum Materials Database", "before_relaxation": {"space_group": "Fd-3m", "origin_choice": 2, "cell": {"a": 7.747}, "sites": [["Si", "8a", 0.125, 0.125, 0.125], ["Si", "16d", 0.5, 0.5, 0.5], ["N", "32e", 0.2574, 0.2574, 0.2574]]}}, "notes_on_the_results": {"notes": ["Relaxed Si₃N₄: space group Fd-3m, 14 atoms in the primitive cell, 8.39 Å³ per atom, 3.97 g/cm³", "Neighbours: Si1 has 4 N at 1.78 Å [SiN₄ tetrahedron]. Si2 has 6 N at 1.89 Å [SiN₆ octahedron, angles 86 to 94°]. N has 4 Si (1 at 1.78 and 3 at 1.89 Å). The shortest Si–Si distance is 2.75 Å.", "Formation energy: −1.117 eV per atom, from Si (space group Fd-3m) and N₂ molecules.", "Magnetism: no moments survive from a start with parallel spins.", "Band gap (optB86b-vdW): 3.38 eV, indirect, from a point near k = (0.33, 0.33, 0) to Γ. The least direct gap is 3.42 eV, at Γ. Here k is in the reciprocal axes of the conventional cell."]}, "run_times": {"this_calculation": ["VASP, optB86b-vdW single point, 2 runs (14 atoms): 28 s (6×6×6 k-mesh) and 30 s (4×4×4 k-mesh, spin-polarised, light settings) on 16 vCPUs.", "The learned potential PET-OMat, finite-difference Hessian to precondition DFT's relaxation (14 atoms): 10 s on 4 vCPUs (AMD EPYC).", "VASP, optB86b-vdW relaxation (14 atoms, 4×4×4 k-mesh, 3 steps): 56 s on 16 vCPUs (AMD EPYC).", "VASP, optB86b-vdW single point with band energies (14 atoms, 5×5×5 k-mesh, bands at 44 k-points): 52 s on 16 vCPUs (Intel Xeon).", "Together these used 45 vCPU-minutes."]}}